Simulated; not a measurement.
{"formula": "Ru2Si", "space_group": "Pnma", "property": "phonon spectrum", "method": {"name": "harmonic phonons by finite displacements in r²SCAN", "program": "The DFT code for the forces and phonopy 4.13 for the interpolation, with our own scripts for the force constants and sums", "known_error": "In our tests on crystals that r²SCAN makes metals without moments, the entropy at 298 K was typically 2% from the measured one and at worst 13% too low (13 crystals), the highest optical frequency at Γ, without any longitudinal shift, typically 4% and at worst 14% (14), and the zone's boundary wasn't tested."}, "notes": ["The force constants are from frozen waves at 10 distinct wavevectors, on a superlattice that is at least 10 Å across.", "The electrons are smeared by 0.15 eV, which weakens any anomaly that comes from the Fermi surface.", "The sums over the modes are given whether or not the crystal survives to each temperature, and leave out anharmonicity, thermal expansion and the electrons' part.", "The k-points can move a metal's low modes far: in our tests a denser mesh raised one by half in one metal, and made a large imaginary one real in another.", "An instability that the Fermi surface causes between the calculated wavevectors could be missed, as could a weak one to a uniform strain.", "The Debye temperature is that of a Debye spectrum with the same mean frequency, and can lie far from the usual one, which rests on the sound waves.", "The dispersion's lines are in the reciprocal axes of the conventional cell, and run from Γ up to the wave that doubles the primitive cell. A point with * is interpolated, which is least sure for the lowest branches, and can make a real mode imaginary.", "Wavevectors q are in the reciprocal axes of the conventional cell."], "values": {"has_imaginary_modes": false, "highest_frequency_cm-1": 390, "optical_frequencies_at_gamma_cm-1": [112, 122, 127, 131, 141, 150, 150, 160, 169, 178, 182, 185, 195, 195, 202, 207, 215, 219, 233, 250, 254, 262, 283, 295, 305, 349, 351, 356, 361, 373, 378, 379, 390], "frequencies_at_zone_boundary_cm-1": {"q = (0, 0, 1/2)": [66, 66, 80, 80, 130, 130, 133, 133, 152, 152, 178, 178, 186, 186, 196, 196, 205, 205, 206, 206, 215, 215, 249, 249, 267, 267, 293, 293, 347, 347, 354, 354, 375, 375, 386, 386], "q = (1/2, 1/2, 0)": [85, 85, 85, 85, 152, 152, 152, 152, 164, 164, 164, 164, 183, 183, 183, 183, 209, 209, 209, 209, 237, 237, 237, 237, 291, 291, 291, 291, 359, 359, 359, 359, 382, 382, 382, 382], "q = (1/2, 0, 1/2)": [86, 86, 118, 118, 127, 127, 137, 137, 165, 165, 170, 170, 170, 170, 204, 204, 210, 210, 216, 216, 226, 226, 247, 247, 295, 295, 298, 298, 356, 356, 357, 357, 379, 379, 381, 381], "q = (1/2, 0, 0)": [87, 87, 104, 104, 108, 108, 145, 145, 156, 156, 166, 166, 169, 169, 198, 198, 209, 209, 217, 217, 233, 233, 254, 254, 294, 294, 305, 305, 359, 359, 363, 363, 378, 378, 382, 382], "q = (0, 1/2, 1/2)": [105, 105, 115, 115, 138, 138, 142, 142, 157, 157, 163, 163, 177, 177, 191, 191, 192, 192, 201, 201, 220, 220, 233, 233, 273, 273, 277, 277, 354, 354, 360, 360, 378, 378, 387, 387], "q = (1/2, 1/2, 1/2)": [109, 109, 109, 109, 139, 139, 139, 139, 175, 175, 175, 175, 192, 192, 192, 192, 203, 203, 203, 203, 229, 229, 229, 229, 290, 290, 290, 290, 357, 357, 357, 357, 382, 382, 382, 382], "q = (0, 1/2, 0)": [110, 110, 119, 119, 126, 126, 129, 129, 147, 147, 157, 157, 168, 168, 175, 175, 196, 196, 212, 212, 231, 231, 244, 244, 271, 271, 284, 284, 356, 356, 361, 361, 381, 381, 384, 384]}, "dispersion_cm-1": {"(ζ, 0, 0)": {"ζ = 0": [0, 0, 0, 112, 122, 127, 131, 141, 150, 150, 160, 169, 178, 182, 185, 195, 195, 202, 207, 215, 219, 233, 250, 254, 262, 283, 295, 305, 349, 351, 356, 361, 373, 378, 379, 390], "ζ = 1/4*": [45, 60, 85, 109, 112, 125, 145, 146, 150, 156, 159, 167, 167, 170, 179, 190, 204, 212, 217, 225, 226, 235, 249, 259, 272, 289, 298, 308, 355, 355, 356, 363, 375, 378, 379, 388], "ζ = 1/2": [87, 87, 104, 104, 108, 108, 145, 145, 156, 156, 166, 166, 169, 169, 198, 198, 209, 209, 217, 217, 233, 233, 254, 254, 294, 294, 305, 305, 359, 359, 363, 363, 378, 378, 382, 382]}, "(0, ζ, 0)": {"ζ = 0": [0, 0, 0, 112, 122, 127, 131, 141, 150, 150, 160, 169, 178, 182, 185, 195, 195, 202, 207, 215, 219, 233, 250, 254, 262, 283, 295, 305, 349, 351, 356, 361, 373, 378, 379, 390], "ζ = 1/4*": [75, 75, 110, 114, 123, 125, 134, 143, 146, 150, 154, 166, 172, 173, 174, 175, 188, 200, 208, 218, 223, 233, 243, 258, 259, 281, 288, 294, 353, 353, 355, 356, 379, 380, 382, 389], "ζ = 1/2": [110, 110, 119, 119, 126, 126, 129, 129, 147, 147, 157, 157, 168, 168, 175, 175, 196, 196, 212, 212, 231, 231, 244, 244, 271, 271, 284, 284, 356, 356, 361, 361, 381, 381, 384, 384]}, "(0, 0, ζ)": {"ζ = 0": [0, 0, 0, 112, 122, 127, 131, 141, 150, 150, 160, 169, 178, 182, 185, 195, 195, 202, 207, 215, 219, 233, 250, 254, 262, 283, 295, 305, 349, 351, 356, 361, 373, 378, 379, 390], "ζ = 1/4*": [33, 42, 74, 97, 112, 118, 141, 144, 150, 152, 168, 180, 181, 186, 187, 194, 200, 201, 208, 212, 213, 229, 247, 259, 259, 277, 293, 300, 348, 349, 355, 359, 373, 376, 382, 389], "ζ = 1/2": [66, 66, 80, 80, 130, 130, 133, 133, 152, 152, 178, 178, 186, 186, 196, 196, 205, 205, 206, 206, 215, 215, 249, 249, 267, 267, 293, 293, 347, 347, 354, 354, 375, 375, 386, 386]}}, "density_of_states": {"bin_width_cm-1": 20, "percent_of_modes": [0, 0, 1, 2, 4, 5, 6, 10, 11, 9, 9, 6, 5, 2, 8, 1, 0, 10, 5, 7]}, "mean_frequency_cm-1": 227, "mean_frequency_by_element_cm-1": {"Ru": 188, "Si": 304}, "debye_temperature_of_the_mean_frequency_K": 435, "widest_gap_cm-1": 38, "branch_groups": [{"branches": 28, "range_cm-1": [0, 309], "kinetic_energy_percent": {"Ru": 81, "Si": 19}}, {"branches": 4, "range_cm-1": [347, 363], "kinetic_energy_percent": {"Si": 84, "Ru": 16}}, {"branches": 4, "range_cm-1": [373, 390], "kinetic_energy_percent": {"Si": 83, "Ru": 17}}], "zero_point_energy_meV_per_atom": 42.2, "vibrational_free_energy_meV_per_atom": {"50 K": 42, "100 K": 40, "200 K": 27, "298 K": 4, "600 K": -107, "1000 K": -312}, "vibrational_entropy_J_per_K_mol_atoms": {"50 K": 1.4, "100 K": 6.8, "200 K": 17.9, "298 K": 26.4, "600 K": 42.8, "1000 K": 55.3}, "isochoric_heat_capacity_J_per_K_mol_atoms": {"50 K": 3.9, "100 K": 11.9, "200 K": 19.8, "298 K": 22.3, "600 K": 24.2, "1000 K": 24.7}, "isochoric_specific_heat_at_298_K_J_per_g_K": 0.291, "mean_on_site_force_constant_N_per_m": {"Ru": 239, "Si": 165}, "rms_displacement_along_one_axis_at_298_K_Å": {"Ru": 0.059, "Si": 0.073}, "rms_displacement_along_one_axis_at_0_K_Å": {"Ru": 0.032, "Si": 0.048}, "rms_displacement_by_axis_at_298_K_Å": {"Ru": {"a": 0.059, "b": 0.059, "c": 0.058}, "Si": {"a": 0.082, "b": 0.065, "c": 0.072}}}, "structure": {"cell": {"a": 5.262, "b": 4.004, "c": 7.395}, "sites": [["Ru", "4c", 0.0142, 0.25, 0.2124], ["Ru", "4c", 0.1671, 0.25, 0.5651], ["Si", "4c", 0.2001, 0.25, 0.9022]], "relaxed_in": "r²SCAN", "starting_structure": "a calculated one from the Materials Project"}, "ground_state": {"method": "r²SCAN", "program": "dft", "energy_above_hull_meV_per_atom": 39, "magnetic_order": "none"}, "notes_on_the_results": {"notes": ["The zone's boundary is listed only where a wave doubles the cell. The softest mode there has 87% of its kinetic energy on Ru and 13% on Si, and moves the atoms mostly along a."]}, "run_times": {"this_property": ["r²SCAN single point, 69 runs: from 17 s (12 atoms, 720 k-points) to 4.9 min (48 atoms, 180 k-points) on 16 vCPUs (AMD EPYC), summing to 2.4 h.", "phonopy, phonon spectrum and thermal properties from given force constants (12 atoms): 2 s on 4 vCPUs (AMD EPYC).", "phonopy, phonon density of states from given force constants (12 atoms): 2 s on 4 vCPUs (AMD EPYC).", "phonopy, phonon dispersion from given force constants (12 atoms): 2 s on 4 vCPUs (AMD EPYC).", "Together these used 39 vCPU-hours."]}}